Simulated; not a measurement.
{"formula": "Ba3IrO7", "space_group": "P4/mbm", "property": "relaxed structure and formation energy", "method": {"name": "r²SCAN", "program": "The DFT code, and the DFT code for spin–orbit coupling, in r²SCAN's locally collinear form", "known_error": "On oxides and halides in our tests, it missed measured formation enthalpies by 0.07 eV per atom and volumes by 1% on average. Its competing phases and elements may have used any of our builds. Put on one zero, their energies agreed within 0.13 meV per atom in nine of ten, but about one magnetic run in fifty ended in another state."}, "notes": ["A learned potential took the relaxation's first steps, and DFT finished it. No distortion of lower symmetry was looked for, except any that an order of spins or orbitals brings, so the crystal may be unstable against one.", "The values with spin–orbit coupling rest on a further run, with no atom moved and the spins started along c. All the others leave it out.", "The hull is built from a list of measured and predicted phases of these elements, in the same method. Most of those were relaxed by a learned potential and then loosely by DFT, which in a few left the potential's cell as it was.", "In our tests the cohesive energies of 22 transition metals missed by 0.4 eV per atom on average, and a compound carries its elements' errors in proportion.", "The states at the Fermi level are averaged over about 0.1 eV.", "A label such as Ba1 counts that element's sites, in the structure's order.", "The formation energy is relative to bcc Ba, fcc Ir and O₂ molecules.", "Our list of phases has no other structure of this formula, so none was compared.", "Without a U, r²SCAN can turn an insulating oxide or halide with moments into a metal.", "The magnetic orders were compared without spin–orbit coupling, which is strong on Ir, and can change which is lowest.", "r²SCAN can give a metal moments that are too large, or that the real one lacks, and can choose the wrong order."], "caution": "Some of these results are doubtful; see the notes after them.", "structure": {"cell": {"a": 7.833, "c": 5.663}, "sites": [["Ba", "2a", 0, 0, 0], ["Ba", "4h", 0.1833, 0.6833, 0.5], ["Ir", "2d", 0, 0.5, 0], ["O", "2b", 0, 0, 0.5], ["O", "4g", 0.1701, 0.6701, 0], ["O", "8k", 0.3829, 0.8829, 0.2364]], "relaxed_in": "r²SCAN", "before_relaxation": {"source": "a calculated one from the Alexandria database", "space_group": "P4/mbm", "cell": {"a": 7.965, "c": 5.713}, "sites": [["Ba", "2a", 0, 0, 0], ["Ba", "4h", 0.1835, 0.6835, 0.5], ["Ir", "2d", 0, 0.5, 0], ["O", "2b", 0, 0, 0.5], ["O", "4g", 0.17, 0.67, 0], ["O", "8k", 0.3829, 0.8829, 0.2378]]}}, "values": {"formation_energy_eV_per_atom": -1.96, "energy_above_hull_meV_per_atom": 112, "cohesive_energy_eV_per_atom": 4.97, "band_gap_eV": 0.0, "states_at_fermi_level_per_eV_per_atom": 0.38, "unenhanced_sommerfeld_coefficient_mJ_per_K2_per_mol_of_atoms": 0.89, "density_g_per_cm3": 6.85, "volume_Å3_per_atom": 15.79, "magnetic_order": "ferromagnetic", "kind_of_order_is_decided_in_this_method": false, "net_moment_μB_per_formula_unit": 1.0, "formation_energy_with_spin_orbit_eV_per_atom": -1.969, "band_gap_with_spin_orbit_eV": 0.0, "states_at_fermi_level_with_spin_orbit_per_eV_per_atom": 0.37, "dimensions_of_bonding": 3, "is_polar": false, "nearest_neighbours_Å": {"Ir–O": 1.86, "Ba–O": 2.67}, "neighbours": {"Ba1": "6 O (2 at 2.83 and 4 at 2.91 Å) [BaO₆ octahedron; 8 more O at 3.41 Å]", "Ba2": "10 O at 2.67 to 2.87 Å", "Ir": "6 O (4 at 1.86 and 2 at 1.88 Å) [IrO₆ octahedron]", "O1": "6 Ba (2 at 2.83 and 4 at 2.87 Å)", "O2": "1 Ir at 1.88 Å and 4 Ba (2 at 2.84 and 2 at 2.91 Å)", "O3": "1 Ir at 1.86 Å and 3 Ba (1 at 2.67 and 2 at 2.83 Å)"}, "shortest_distances_of_other_pairs_Å": {"Ba–Ir": 3.48}, "lowest_mixture_of_other_formulas": [{"formula": "Ba2IrO5", "space_group": "Pnma", "share_of_atoms": 0.727, "formation_energy_eV_per_atom": -2.066, "structure_is_from": "Alexandria"}, {"formula": "BaO2", "space_group": "I4/mmm", "share_of_atoms": 0.273, "formation_energy_eV_per_atom": -2.087, "structure_is_from": "the Materials Project"}], "energy_above_that_mixture_meV_per_atom": 112}, "notes_on_the_results": {"notes": ["Through its 6 O, Ba1 shares edges with 8 Ba, and corners with 6 Ba (Ba–O–Ba 145 to 180°) and 4 Ir. Through its 10 O, Ba2 shares faces with 5 Ba and 2 Ir, edges with 4 Ba, and corners with 4 Ba and 2 Ir. Through its 6 O, Ir shares faces with 4 Ba, and corners with 8 Ba.", "The magnetic order is undecided, since the lowest states are too close to rank with confidence.", "With spin–orbit coupling, Ir's spin density can point many ways within each atom, and r²SCAN has no unique form for that. The run with it takes the locally collinear form, which follows the spin's direction at each point. The gap and Ir's spin can depend strongly on that choice, and on the code. The projected form, which is the DFT code's default and takes only the spin along one axis, tends to give narrower gaps, and the multicollinear form wider ones. None is known to be the most accurate. We haven't tested this form's energies or densities of states against another code."]}, "run_times": {"relaxation_and_ground_state": ["The learned potential PET-MAD, first guess at the structure, which DFT may not use (22 atoms): 13 s on 4 vCPUs (AMD EPYC).", "r²SCAN single point, 3 runs (22 atoms): from 13 s (72 k-points, light settings) to 19 s (72 k-points, spin-polarised, light settings) on 4 vCPUs (AMD EPYC), summing to 51 s.", "r²SCAN single point, 11 runs (spin-polarised): from 8 s (22 atoms, 96 k-points, light settings) to 2.3 min (44 atoms, 192 k-points) on 16 vCPUs (AMD EPYC), summing to 6.2 min.", "r²SCAN relaxation, 3 runs (spin-polarised): from 21 s (22 atoms, 175 k-points, 5 steps) to 56 s (44 atoms, 75 k-points, 4 steps) on 16 vCPUs (AMD EPYC), summing to 1.9 min.", "r²SCAN single point with band energies, 2 runs (22 atoms, 384 k-points, spin-polarised): 27 s (bands at 3 k-points) and 45 s (bands at 88 k-points) on 16 vCPUs (AMD EPYC).", "r²SCAN single point (22 atoms, 54 k-points, with the density of states on a finer mesh, spin-polarised): 78 s on 16 vCPUs (Intel Xeon).", "r²SCAN+SOC single point (22 atoms, 54 k-points, with the density of states on a finer mesh): 3.1 min on 16 vCPUs (Intel Xeon).", "Together these used 3.7 vCPU-hours."]}}